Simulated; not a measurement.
{"formula": "Fr2TlMo3F12", "space_group": "R-3m", "property": "magnetic ground state among collinear orders", "method": {"name": "r²SCAN+U (U = 2.7 eV on Mo)", "program": "dft", "known_error": "On oxides and halides with a U in our tests, it told rightly whether a magnet has a net moment or is an antiferromagnet in 158 of 184, missed measured ordered moments by 0.3 μB on average, and gave an order to 10 of 11 that really have none."}, "notes": ["The moments are spins alone, and a site's is that within a sphere whose radius is about 0.4 of its atom's shortest bond. That holds only a third to three quarters of a 4d or 5d ion's spin.", "A label such as F1 counts that element's sites, in the structure's order.", "The values with spin–orbit coupling rest on a further run, with no atom moved and the spins started along c. All the others leave it out.", "Nearly all the compounds of Fr from which the hull is built are copies of like elements' compounds, so a missing competing phase is likelier than usual.", "The gap in r²SCAN+U may be too narrow, but a U on Mo or W can also open a gap in a crystal that is really a metal."], "caution": "Some of these results are doubtful; see the notes after them.", "values": {"magnetic_order": "ferrimagnetic", "kind_of_order_is_decided_in_this_method": false, "net_moment_μB_per_formula_unit": 3.0, "magnetisation_T": 0.1, "site_moments_μB": {"Mo": [1.7, -1.69], "F1": [0.05, 0.0], "F2": [0.05, -0.05]}, "with_spin_orbit": {"sizes_of_spin_moments_μB": {"Mo": 1.69}, "net_spin_moment_μB_per_formula_unit": 3.0}, "without_it_on_the_same_k_points": {"sizes_of_spin_moments_μB": {"Mo": 1.7}, "net_spin_moment_μB_per_formula_unit": 3.0}, "list_of_orders": [{"order": "spins opposed in 2/3 of the Mo–Mo pairs at 3.92 Å, 1/3 at 6.79 Å and 2/3 at 6.91 Å", "energy_meV_per_magnetic_atom": -1.5}, {"order": "spins opposed in 2/3 of the Mo–Mo pairs at 3.92 Å, 2/3 at 6.79 Å and 1/3 at 6.91 Å", "energy_meV_per_magnetic_atom": -1.5}, {"order": "spins opposed in 2/3 of the Mo–Mo pairs at 3.92 Å, 1/3 at 6.79 Å and 1/3 at 6.91 Å", "energy_meV_per_magnetic_atom": -1.4}, {"order": "the ground state's order (spins opposed in 2/3 of the Mo–Mo pairs at 3.92 Å, 2/3 at 6.79 Å and 2/3 at 6.91 Å)", "energy_meV_per_magnetic_atom": -1.4}, {"order": "parallel spins", "energy_meV_per_magnetic_atom": 0}]}, "structure": {"cell": {"a": 7.857, "c": 19.569}, "sites": [["Fr", "6c", 0, 0, 0.3824], ["Tl", "3a", 0, 0, 0], ["Mo", "9d", 0.5, 0, 0.5], ["F", "18h", 0.1303, 0.8697, 0.1538], ["F", "18h", 0.1494, 0.8506, 0.7304]], "relaxed_in": "r²SCAN+U (U = 2.7 eV on Mo)", "starting_structure": "a guess, made by putting other elements into another crystal's structure, with its cell estimated from like compounds, by learned potentials and a fit to DFT's volumes"}, "ground_state": {"method": "r²SCAN+U", "program": "dft", "energy_above_hull_meV_per_atom": 3}, "notes_on_the_results": {"notes": ["By their coarse meshes of k-points, the list's energies can be several meV off.", "The magnetic order is undecided, since the lowest states are too close to rank with confidence. One of them has opposed spins and no net moment, and the values are for another. Spins are opposed in 2/3 of the Mo–Mo pairs at 3.93 Å. The pairs that F bridges at over 140° are Mo–F–Mo at 3.93 Å (141°), 2/3 opposed.", "This is the lowest state found from seven collinear starts. The list's distances and energies, per Mo, are from rougher runs with fewer k-points, on the structure relaxed from parallel spins. With the two compared states relaxed and with the full k-points, this state lies 2.4 meV per Mo below parallel spins. The gap depends on the order: in r²SCAN+U and on the same k-points, another state, with opposed spins and no net moment, has a gap that is 0.36 eV wider. The list leaves out further states, from 0.0 up.", "In its magnetic order, a distortion strains the crystal by up to 0.3% and shifts atoms by up to 0.02 Å, which is averaged out in the structure that is given."]}}